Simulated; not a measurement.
{"step": "CHC(C)CHCHC* → CHCHC* + CHCC*", "face": "NiSi₂(111)", "about": "Part of a network of reactions for the thermal atomic layer deposition of NiSi2 on itself. The slab was cut from the crystal at rev-vdW-DF2's lattice (a = 5.437 Å), and is 10.9 Å thick, with its lowest 50% of atoms held and Si outermost. In rev-vdW-DF2 it had the lowest surface energy of 18 endings of 9 low-index faces that aren't polar, each in its smallest cell, at chemical potentials midway between those of the film's equilibria with its two neighbouring solids. In rev-vdW-DF2's tests of this slab with Cl, CO and an adatom, a finer k-mesh than the energies' moved an energy of adsorption by up to 0.02 eV (2.5%), a wider cell (where the site was the same) by 0.009 eV (1.1%), and more held layers by 0.01 eV (1.2%), where the percentages are of those energies' mean size.", "method": "Plane-wave PAW DFT in our DFT code. rev-vdW-DF2 made the structures and vibrations, from starts that learned potentials proposed, and r²SCAN+rVV10, optB88-vdW and RPBE are single points on those structures. optB88-vdW is close kin to rev-vdW-DF2, so their agreement shows little, and RPBE has no dispersion, so it binds large fragments too weakly. A star marks what is adsorbed. Each fragment is alone in its cell on a clean face, where a film that grows is crowded and rough. Energies are electronic, with no zero-point energy unless they say so. The slab is Ni36Si72, with its lowest 54 atoms held, in a cell of 1.15 nm² by 27.5 Å, with a dipole correction. Its k-mesh is 2×2 shifted for structures and 3×3 shifted for energies, which are extrapolated from a Gaussian smearing of 0.2 eV. Each energy had a search for lower electronic states. rev-vdW-DF2's also tested for a magnet, and the other methods have spin only where it found one. Wavenumbers are with the slab held still, so by the reduced mass the stretch of a bond to one of its atoms is too low, by up to about half where that atom is much the lighter. Reactants and products are each at their lowest found, and apart, from runs that aren't among those timed here. Atoms count as bonded within 1.22 times the sum of their covalent radii plus 0.1 Å, and hollows of different stacking aren't told apart.", "search": "The learned potential PET-MAD began 18 scans and 40 guesses with the bonds half made, and refined the lowest, which it also tried at 24 other places. Another learned potential climbed from 32 copies of the lowest tops. DFT tried 1 of the lowest paths, and a lower one may exist. Moves between sites and conformers are taken to be faster than the step. One calculator jumped between all these structures, which is the likely cause of any warning on its trajectory's energy.", "known_errors": ["Against 15 barriers of small molecules on Ru, Rh, Ir and NiAl, derived from measurements (three are those of functionals that match molecular beams, one of them RPBE), the mean absolute error was 0.41 eV (46% of the mean size) in rev-vdW-DF2, 0.50 (55%) in r²SCAN+rVV10, 0.35 (39%) in optB88-vdW and 0.16 (18%) in RPBE. On average rev-vdW-DF2 put the 7 from the gas 0.56 eV (77%) too low, the 5 splittings on the surface 0.29 eV (31%) too low and the 3 recombinations 0.28 eV (22%) too high. In rev-vdW-DF2, 29 differences between them of over 0.2 eV (0.87 on average) were 58% off, and 86% had the right sign. So rev-vdW-DF2 missed our pass mark (0.2 eV and 25%, with differences under 50% off and 85% right in sign). RPBE met it. Trends between faces are barely tested. No measured case had a halogen, a precursor or a large ligand, or was on Mo or a silicide.", "A random 162 steps were searched again on PET-MAD alone, about three times as hard and from another seed. In rev-vdW-DF2 its top was over 0.1 eV lower (about 14% of a typical barrier) in 24, and that much higher in 11. Only 10 of the lower ones were converged saddles that lead to the products, and those were at most 0.5 eV lower.", "As a test of the program alone, VASP made r²SCAN+rVV10 single points on the same structures for 1099 steps of smaller fragments without spin. Its barriers differed from our DFT code's by a mean 0.004 eV (0.6% of their mean size), and by at most 0.03."], "outcome": "The top is a saddle that was converged on DFT's forces, with a negative curvature along its mode. DFT relaxations from its two sides gave the structures before and after it. Those could stop at 0.05 eV/Å, so either may be a shelf and no true minimum.", "top_above_the_reactants_eV": {"rev-vdW-DF2": 1.01, "r²SCAN+rVV10": 0.98, "optB88-vdW": 1.02, "RPBE": 1.07, "range": "0.09 eV, 9% of their mean size (0.04 eV without RPBE)"}, "reaction_energy_eV": {"rev-vdW-DF2": 0.58, "r²SCAN+rVV10": 0.5, "optB88-vdW": 0.53, "RPBE": 0.35, "range": "0.23 eV, 47% of their mean size (0.08 eV without RPBE)", "signs": "agree"}, "rates": {"about": "By transition-state theory, at kT/h over the highest in free energy of the top and the two sides, with no tunnelling, diffusion or count of equivalent paths. Where two fragments meet, a constant is per site, and is to be multiplied by both coverages. The adsorbate's atoms vibrate harmonically on a rigid slab, with imaginary modes and those under 50 cm⁻¹ raised to that, which understates the entropy of what is loosely bound.", "°C": [200, 300, 400], "forward": {"rev-vdW-DF2_zero_point_change_to_the_top_eV": -0.08, "rev-vdW-DF2_prefactor_over_the_top_at_300_°C_per_s": "5.1e+12", "log10_rate_constant_per_s": {"rev-vdW-DF2": [2.7, 4.5, 5.8], "r²SCAN+rVV10": [3.0, 4.8, 6.0], "optB88-vdW": [2.6, 4.4, 5.7], "RPBE": [2.0, 3.9, 5.3], "range": [1.0, 0.9, 0.7], "range_without_RPBE": [0.4, 0.4, 0.3]}}, "backward": {"rev-vdW-DF2_zero_point_change_to_the_top_eV": 0.0, "rev-vdW-DF2_prefactor_over_the_top_at_300_°C_per_s": "2.2e+12", "log10_rate_constant_per_s": {"rev-vdW-DF2": [7.8, 8.6, 9.2], "r²SCAN+rVV10": [7.3, 8.1, 8.8], "optB88-vdW": [7.2, 8.1, 8.7], "RPBE": [4.6, 5.9, 6.9], "range": [3.2, 2.7, 2.3], "range_without_RPBE": [0.6, 0.5, 0.5]}}}, "in_rev-vdW-DF2": {"apart": {"CHC(C)CHCHC*": "C to 1 Ni and 2 Si; C to 1 Ni and 1 Si; C to 1 Si", "CHCHC*": "C to 1 Ni and 2 Si; C to 1 Si", "CHCC*": "C to 1 Ni and 2 Si; C to 1 Si"}, "along_the_path": {"before": {"eV_against_the_top_on_the_structures_mesh": -1.04, "parting_C4–C6_Å": 1.46, "bonded": "C to 1 Ni and 2 Si; C to 1 Ni and 1 Si; C to 1 Si"}, "top": {"eV_against_the_top_on_the_structures_mesh": 0.0, "parting_C4–C6_Å": 2.16, "bonded": "C to 1 Ni and 2 Si; C to 1 Si; C to 1 Ni and 1 Si (×2)"}, "after": {"eV_against_the_top_on_the_structures_mesh": -0.32, "parting_C4–C6_Å": 3.12, "bonded": "C to 1 Ni and 2 Si; C to 1 Si (×3); C to 1 Ni and 1 Si"}}, "at_the_top": {"bonds_to_the_slab_Å": {"C1–Si(s)": [1.86, 1.92], "C1–Ni(s)": [2.08], "C4–Si(s)": [1.91], "C7–Si(s)": [1.84], "C7–Ni(s)": [2.1], "C8–Si(s)": [1.84], "C8–Ni(s)": [2.22]}, "own_bonds_Å": {"C1–C2": 1.43, "C2–H3": 1.1, "C2–C4": 1.39, "C4–H5": 1.1, "C6–C7": 1.32, "C6–C8": 1.42, "C8–H9": 1.09}, "bader_charge_e": -3.75, "bader_charges_e": {"C1": -1.43, "C2": 0.01, "H3": 0.05, "C4": -0.66, "H5": 0.04, "C6": -0.15, "C7": -0.89, "C8": -0.79, "H9": 0.07}, "work_function_eV": {"clean": 4.74, "with_it": 4.43}, "d_band_centre_of_the_bonded_atoms_when_clean_eV": -2.67, "largest_move_of_a_slab_atom_Å": 0.83, "wavenumbers_cm-1": "361i 201 254 270 312 340 387 403 473 496 575 604 649 705 716 796 917 1045 1052 1091 1154 1275 1383 1550 2996 3034 3092", "structure_Å": "C1 0.00 0.00 1.06; C2 0.86 -0.51 2.09; H3 0.72 -0.14 3.11; C4 1.71 -1.58 1.83; H5 2.33 -1.98 2.64; C6 0.31 -3.18 1.49; C7 -0.84 -2.82 0.95; C8 1.20 -4.26 1.29; H9 1.92 -4.60 2.03; Ni(s) 0.40 -0.63 -0.88; Si(s) 0.25 1.57 0.08; Si(s) -1.45 -1.14 0.53; Si(s) 2.26 -1.74 0.02; Ni(s) -1.50 -4.04 -0.62; Ni(s) 2.27 -3.99 -0.64; Si(s) 0.35 -5.27 -0.01"}}, "notes_on_the_results": {"doubts": ["CHC(C)CHCHC* moves an atom of the slab by 0.88 Å, so it doesn't simply lie on the face as that was cut.", "The top moves an atom of the slab by 0.83 Å, so it doesn't simply lie on the face as that was cut."]}, "run_times": ["a search for a fragment's poses with the learned potential PET-MAD (117 atoms): 911 s on 16 vCPUs (AMD EPYC).", "a search for a step's saddles with the learned potential PET-MAD (117 atoms): 781 s on 16 vCPUs (AMD EPYC).", "rev-vdW-DF2 search for a saddle and its ends in our DFT code, with the learned potential PET-MAD choosing the steps (117 atoms): 530 s on 16 vCPUs (AMD EPYC).", "rev-vdW-DF2 relaxation of a slab in our DFT code (108 atoms): 33 s on 16 vCPUs (AMD EPYC).", "rev-vdW-DF2 single point on a slab in our DFT code, with a search for lower electronic states, 3 runs (108 to 117 atoms): 26 to 324 s each on 16 vCPUs (AMD EPYC).", "r²SCAN+rVV10 single point on a slab in our DFT code, with a search for lower electronic states, 2 runs (108 to 117 atoms): 128 to 1,694 s each on 16 vCPUs (AMD EPYC, Intel Xeon).", "optB88-vdW single point on a slab in our DFT code, with a search for lower electronic states, 2 runs (108 to 117 atoms): 47 to 199 s each on 16 vCPUs (AMD EPYC, Intel Xeon).", "RPBE single point on a slab in our DFT code, with a search for lower electronic states, 2 runs (108 to 117 atoms): 45 to 78 s each on 16 vCPUs (AMD EPYC, Intel Xeon).", "searches for saddles and their ends with a learned potential, and not DFT (117 atoms): 7 s on one shared H100.", "rev-vdW-DF2 force constants of an adsorbate by finite differences in our DFT code, 2 runs (117 atoms): 663 to 922 s each on 16 vCPUs (AMD EPYC, Intel Xeon)."]}